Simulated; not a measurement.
{"title": "Selective deposition: the packing of a layer of OctSH [1-octanethiol] on bare Cu(111)", "series": [{"series": "Selective deposition: a layer of OctSH [1-octanethiol] on each surface", "what_changes": "the surface"}, {"series": "Selective deposition: a layer of each inhibitor on bare Cu(111)", "what_changes": "the inhibitor"}], "layer": "a layer of C₈H₁₇S from OctSH, held by S–Cu bonds", "equation": "OctSH → C₈H₁₇S* + ½ H₂", "notation": "A star marks what is bound to the surface.", "method": {"slab": "The slab was cut from the bulk crystal, with 4 atomic layers. The lowest 2 are held at the bulk's places. Its pattern was then repeated in a wider cell. For this record DFT relaxed all but the 54 held atoms of the slab's 108 (Cu₁₀₈), in a periodic cell of 13.08 by 13.08 Å at 120° (1.48 nm²) that is 32.5 Å high.", "dft": "Plane-wave PAW DFT, with a cutoff of 510 eV (around which the plane waves fade out), a 2×2 mesh of k-points shifted from Γ by 0.5 and 0.5 of a step, Gaussian smearing of 0.2 eV and a dipole correction. Each gas is one molecule in a box, at the same cutoff. Structures were converged on r²SCAN+rVV10's own forces, nearly always to 0.04 eV/Å, and to 0.1 unless a doubt says otherwise, by our optimiser, in which a learned potential only chooses the next point. Each energy is then a single point with a search for lower electronic states, magnetic ones included. The values in optB88-vdW, rev-vdW-DF2 and RPBE are such single points on r²SCAN+rVV10's structures, and not those methods' own minima or saddles. RPBE has no dispersion term, so can put a state that dispersion binds, as it does a large adsorbed molecule, far too high.", "form": "Its form is the product of a first reaction on the clean face: scission of its S–H bond. Our rule on r²SCAN+rVV10's rates picked it as the likeliest to last, of the forms that were calculated. The hydrogen that it leaves on the face is taken to go as H₂, with no barrier calculated. The fragment may well go on to lose more, which this layer leaves out.", "search": "Molecules were added one at a time, from 981 starts in all, which the potential PET-MAD (PET-MAD-S 1.6, learned from r²SCAN without spin), with D3(BJ) added, relaxed and ranked. The molecules could change their sites, and evenly spaced starts were tried too. The best were also annealed from 450 K with a second learned potential. At each listed coverage DFT took a few steps from the best few of each search, and relaxed the lowest. A lower packing may exist.", "lower_forms": "In r²SCAN+rVV10, a start from the packing of an inhibitor with other tails found the cell with 4 molecules 0.13 eV lower, the cell with 5 molecules 0.07 eV lower and the cell with 7 molecules 0.07 eV lower. DFT relaxed each such form, in which molecules or protons have moved, and perhaps some of the face's own atoms and bonds. The energies below are the lowest forms', but the structures, their other properties and the run times are the first search's."}, "known_errors": ["This method's transition states missed our check against measurements: r²SCAN+rVV10 put 18 of 19, mostly of small molecules on silicon and metals, lower against the gas than experiments do, and was off by 0.38 eV on average (76% of their mean size, or 3.7 decades in a rate at 250 °C), and rev-vdW-DF2 by 0.30 eV (59%). A second check judged r²SCAN+rVV10's mean errors by pass marks that we fixed beforehand. Its measurements are mostly of small molecules, and its desorptions mostly of weakly bound ones, near 200 K. The 55 free-energy barriers to desorption from metals were 22% off, mostly too high, which passes, but is no better than guessing one value for all (rev-vdW-DF2 was 30% off, mostly too low, and misses). Without Au and Ag r²SCAN+rVV10's error is 32%, which would miss. The 31 on bare oxides and graphite were 18% off, which passes (rev-vdW-DF2 was 29% off, and misses). The 20 prefactors of desorption were 1.5 decades off, mostly too high, which only just passes, but is no better than guessing one value for all. The 16 free-energy barriers to a first reaction on metals were 26% off, mostly too low, which misses (rev-vdW-DF2 was 26% off, mostly too low, and misses). The 14 free-energy barriers to a layer's decomposition on metals were 51% off, mostly too high, which misses, and is no better than guessing one value for all (rev-vdW-DF2 was 50% off, and misses). The worst was four times too high, in a perfect layer that left its fragments no free site, and 3 more layers gave no value. The 10 chances that a precursor reacts at a collision were 4.2 decades off, too high in 8, which misses, and is no better than guessing one value for all (rev-vdW-DF2 was 4.0 decades off, too high in 8, and misses). About half of those references are our estimates from the dose that saturates a face, whereas the calculation is for its best site. The 12 chances that H₂ or CH₄ reacts at a collision with a metal were 1.6 decades off, too high in 12, which passes (rev-vdW-DF2 was 1.0 decades off, too high in 10, and passes). The 43 full layers' densities were 27% off, which misses. On metals the outcome was right for 42 of 43 molecules that react on heating, and 18 of 27 that leave whole, which misses. Another 5 of its slowest cases hadn't ended. No rate was checked for a precursor of Mo, Ru or Hf, on a native oxide, or for any precursor on a layer.", "Of 30 random early layers that were searched again, twice as hard and from another seed, 28 (nine on conductors) were compared in r²SCAN+rVV10, as the other two had since been given another form. The full layer's count changed in 10 (36%), by one molecule in seven and by two in three, so its density is rough. At the same coverage the mean energy of adding moved by 0.05 eV on average (4% of its mean size), either way. The first molecule's moved by over 0.1 eV in five, and by 0.69 eV (32%) at most.", "Every molecule takes one form, that of the first on the clean face, and counts only if it lies about as close to the face as that. Later reactions, such as further bonds to the face or cross-links, are left out, as are the barriers to adding each molecule. The cell holds a whole number of molecules, so the density comes in steps of 0.67 per nm². A real layer has disorder and gaps that so small a cell can't show.", "Energies are electronic ones, extrapolated to no smearing, with no zero-point, thermal or entropy terms and no spin–orbit coupling. They hold for this slab and coverage, and the slab's size wasn't varied for this case.", "These are calculated steps on ideal slabs, and no forecast of whether or where a film grows, even where the methods agree. A rule that we built on such steps called 22 of 50 published cases of selective deposition rightly (44%), where always saying “no selectivity” gets 25."], "coverages": {"about": "An energy of adding is the equation's, for each molecule that was added since the row before, and is negative where that is favourable. Heights are those of each molecule's top atom above the clean face's four highest heavy atoms. The hidden share and the widest opening (a circle's diameter) are of the molecules' van der Waals spheres, seen from straight above. The spacing is the mean distance to the nearest molecule's foot. Charges are Bader's, for each molecule's largest fragment. All but the energies are r²SCAN+rVV10's.", "in_order": [{"molecules": 0, "per_nm2": 0.0, "dipole_e_Å": 0.01, "work_function_eV": 4.94}, {"molecules": 1, "per_nm2": 0.7, "energy_of_adding_eV": {"r²SCAN+rVV10": -2.06, "rev-vdW-DF2": -1.6, "optB88-vdW": -1.74, "RPBE": 0.22}, "bonds_to_the_face": {"S–Cu": {"for_each_molecule": 3.0, "mean_Å": 2.26}}, "heights_Å": [4.4], "spacing_Å": 13.1, "hidden_share": 0.36, "widest_opening_Å": 8.3, "charge_e": -0.42, "dipole_e_Å": 0.66, "work_function_eV": 4.16}, {"molecules": 2, "per_nm2": 1.3, "bonds_to_the_face": {"S–Cu": {"for_each_molecule": 3.0, "mean_Å": 2.3}}, "heights_Å": [4.4, 4.5], "spacing_Å": 4.3, "hidden_share": 0.72, "widest_opening_Å": 3.2, "charge_e": -0.45, "dipole_e_Å": 0.9, "work_function_eV": 3.86}, {"molecules": 3, "per_nm2": 2.0, "bonds_to_the_face": {"S–Cu": {"for_each_molecule": 3.0, "mean_Å": 2.28}}, "heights_Å": [5.7, 5.7, 5.7], "spacing_Å": 4.4, "hidden_share": 0.98, "widest_opening_Å": 0.4, "charge_e": -0.45, "dipole_e_Å": 1.07, "work_function_eV": 3.67}, {"molecules": 4, "per_nm2": 2.7, "bonds_to_the_face": {"S–Cu": {"for_each_molecule": 2.8, "mean_Å": 2.36}}, "heights_Å": [7.1, 7.2, 7.3, 7.8], "spacing_Å": 5.0, "hidden_share": 0.99, "widest_opening_Å": 0.4, "charge_e": -0.39, "dipole_e_Å": 0.92, "work_function_eV": 3.83}, {"molecules": 5, "per_nm2": 3.4, "bonds_to_the_face": {"S–Cu": {"for_each_molecule": 2.6, "mean_Å": 2.32}}, "heights_Å": [7.9, 8.7, 8.7, 8.7, 8.8], "spacing_Å": 4.4, "hidden_share": 1.0, "widest_opening_Å": 0.1, "charge_e": -0.39, "dipole_e_Å": 0.98, "work_function_eV": 3.75}, {"molecules": 6, "per_nm2": 4.0, "bonds_to_the_face": {"S–Cu": {"for_each_molecule": 2.0, "mean_Å": 2.26}}, "heights_Å": [9.2, 9.2, 9.2, 9.4, 9.4, 9.4], "spacing_Å": 4.4, "hidden_share": 1.0, "widest_opening_Å": 0.0, "charge_e": -0.38, "dipole_e_Å": 0.99, "work_function_eV": 3.73}, {"molecules": 7, "per_nm2": 4.7, "bonds_to_the_face": {"S–Cu": {"for_each_molecule": 2.6, "mean_Å": 2.33}}, "heights_Å": [9.8, 10.1, 10.3, 10.4, 10.9, 11.2, 11.3], "spacing_Å": 4.2, "hidden_share": 1.0, "widest_opening_Å": 0.0, "charge_e": -0.38, "dipole_e_Å": 1.16, "work_function_eV": 3.53}, {"molecules": 8, "per_nm2": 5.4, "bonds_to_the_face": {"S–Cu": {"for_each_molecule": 2.6, "mean_Å": 2.32}}, "heights_Å": [11.7, 12.0, 12.1, 12.1, 12.1, 12.2, 12.2, 12.2], "spacing_Å": 3.7, "hidden_share": 1.0, "widest_opening_Å": 0.0, "charge_e": -0.4, "dipole_e_Å": 1.28, "work_function_eV": 3.37}, {"molecules": 9, "per_nm2": 6.1, "is": "the full layer", "bonds_to_the_face": {"S–Cu": {"for_each_molecule": 3.0, "mean_Å": 2.31}}, "heights_Å": [13.0, 13.0, 13.0, 13.0, 13.0, 13.0, 13.0, 13.0, 13.0], "spacing_Å": 4.3, "hidden_share": 0.98, "widest_opening_Å": 0.4, "charge_e": -0.42, "dipole_e_Å": 1.64, "work_function_eV": 2.94}, {"molecules": 10, "per_nm2": 6.7, "is": "one more than the full layer", "bonds_to_the_face": {"S–Cu": {"for_each_molecule": 3.0, "mean_Å": 2.33}}, "heights_Å": [13.0, 13.0, 13.0, 13.0, 13.0, 13.1, 13.1, 13.1, 13.1, 13.1], "spacing_Å": 3.6, "hidden_share": 1.0, "widest_opening_Å": 0.3, "charge_e": -0.41, "dipole_e_Å": 1.54, "work_function_eV": 3.05}]}, "full_layer": {"criterion": "By our own criterion the layer is full once further molecules would each gain over 1.4 eV less than the first, on average. That is, roughly and within bounds of our own, how much more weakly a molecule could bind and still be taken up and stay at 200 °C.", "molecules": 9, "per_nm2": 6.1, "count_by_each_method_among_the_listed_coverages": {"r²SCAN+rVV10": 9, "rev-vdW-DF2": 9, "optB88-vdW": 9, "RPBE": 9}}, "values": [{"quantity": "the energy of adding the first molecule", "eV": {"r²SCAN+rVV10": -2.06, "rev-vdW-DF2": -1.6, "optB88-vdW": -1.74, "RPBE": 0.22}, "agreement": "The slab's 3 methods with dispersion agree on the sign, and span 0.46 eV, or 22% of r²SCAN+rVV10's value. RPBE, without dispersion, has the opposite sign to r²SCAN+rVV10."}, {"quantity": "the mean energy of adding a molecule, up to the full layer", "eV": {"r²SCAN+rVV10": -1.91, "rev-vdW-DF2": -1.58, "optB88-vdW": -1.85, "RPBE": 0.44}, "agreement": "The slab's 3 methods with dispersion agree on the sign, and span 0.33 eV, or 17% of r²SCAN+rVV10's value. RPBE, without dispersion, has the opposite sign to r²SCAN+rVV10."}], "notes": ["On a 3×3 mesh of k-points, r²SCAN+rVV10 moves the first molecule's energy by -0.02 eV (1%).", "On a 3×3 mesh of k-points, r²SCAN+rVV10 moves the full layer's mean energy by +0.00 eV (0%)."], "structure": {"about": "The full layer as r²SCAN+rVV10 relaxed it, in Å, without the hydrogens on carbon. The vacuum lies along +z.", "cell_in_the_plane": [[13.08, 0.0], [-6.54, 11.33]], "molecules": ["C -0.48 8.81 24.28; C 0.34 8.79 23.00; C -0.51 8.82 21.73; C 0.32 8.79 20.46; C -0.51 8.82 19.19; C 0.33 8.79 17.91; C -0.52 8.82 16.65; C 0.31 8.79 15.38; S -0.82 8.80 13.90", "C -0.40 1.24 24.28; C 0.42 1.28 22.99; C -0.43 1.24 21.73; C 0.39 1.28 20.45; C -0.45 1.24 19.18; C 0.38 1.28 17.91; C -0.48 1.24 16.65; C 0.33 1.27 15.37; S -0.80 1.25 13.91", "C 3.96 1.24 24.28; C 4.78 1.27 22.99; C 3.93 1.24 21.73; C 4.75 1.27 20.45; C 3.91 1.23 19.19; C 4.74 1.27 17.91; C 3.88 1.23 16.65; C 4.69 1.27 15.37; S 3.56 1.25 13.91", "C 6.56 5.03 24.26; C 7.36 5.04 22.97; C 6.49 5.03 21.72; C 7.29 5.04 20.42; C 6.40 5.03 19.18; C 7.18 5.03 17.86; C 6.25 5.03 16.65; C 7.00 5.03 15.33; S 5.80 5.03 13.92", "C 8.32 1.25 24.28; C 9.14 1.27 22.99; C 8.29 1.25 21.73; C 9.11 1.28 20.45; C 8.27 1.24 19.19; C 9.10 1.28 17.91; C 8.24 1.24 16.65; C 9.05 1.27 15.37; S 7.92 1.25 13.91", "C -2.16 5.02 24.26; C -1.36 5.03 22.96; C -2.23 5.02 21.72; C -1.43 5.03 20.42; C -2.32 5.03 19.18; C -1.55 5.03 17.86; C -2.47 5.03 16.65; C -1.72 5.03 15.33; S -2.92 5.03 13.92", "C -4.84 8.82 24.28; C -4.02 8.78 23.00; C -4.87 8.82 21.73; C -4.04 8.78 20.46; C -4.87 8.82 19.19; C -4.03 8.78 17.91; C -4.88 8.82 16.65; C -4.05 8.78 15.38; S -5.18 8.80 13.90", "C 2.20 5.03 24.26; C 3.00 5.03 22.97; C 2.13 5.03 21.72; C 2.93 5.03 20.42; C 2.04 5.04 19.18; C 2.82 5.03 17.86; C 1.89 5.03 16.65; C 2.64 5.03 15.33; S 1.44 5.03 13.92", "C 3.88 8.81 24.28; C 4.70 8.78 23.00; C 3.85 8.81 21.73; C 4.69 8.78 20.46; C 3.85 8.81 19.19; C 4.69 8.78 17.91; C 3.84 8.81 16.65; C 4.67 8.78 15.38; S 3.54 8.80 13.90"], "atoms_of_the_face_that_they_are_bonded_to": "Cu -1.44 5.03 12.13; Cu -1.44 2.56 12.14; Cu 0.74 3.73 12.14; Cu 2.92 5.03 12.13; Cu 0.73 1.26 12.15; Cu 2.92 2.56 12.14; Cu 5.10 3.73 12.14; Cu 7.28 5.03 12.13; Cu -5.81 10.11 12.14; Cu 2.91 -0.06 12.14; Cu 5.09 1.26 12.15; Cu 7.28 2.56 12.14; Cu 9.46 3.73 12.14; Cu -3.63 8.80 12.15; Cu -1.45 10.11 12.14; Cu 7.27 -0.06 12.14; Cu 9.45 1.26 12.15; Cu -3.62 6.33 12.15; Cu -1.44 7.49 12.14; Cu 0.73 8.80 12.15; Cu 2.91 10.11 12.14; Cu 11.63 -0.06 12.14; Cu 0.74 6.33 12.15; Cu 2.92 7.49 12.14; Cu 5.09 8.80 12.15; Cu 5.10 6.33 12.15; Cu 7.28 7.49 12.14"}, "run_times": ["search for a layer's packing with the learned potential PET-MAD and D3(BJ), 10 runs (134 to 368 atoms): 376 to 2,310 s each on 32 vCPUs (AMD EPYC, Intel Xeon).", "r²SCAN+rVV10 relaxation, with the learned potential PET-MAD choosing the steps, 2 runs (108 atoms): 128 to 156 s each on 16 vCPUs (AMD EPYC, Intel Xeon).", "r²SCAN+rVV10 single point, with a search for lower electronic states, 9 runs (108 to 290 atoms): 868 to 8,356 s each on 16 vCPUs (AMD EPYC, Intel Xeon).", "anneals by molecular dynamics, and relaxations with a learned potential, and not DFT, 10 runs (134 to 368 atoms): 74 to 202 s each on one shared H100.", "r²SCAN+rVV10 start of a relaxation, with the learned potential PET-MAD choosing the steps, 35 runs (134 to 290 atoms): 184 to 1,959 s each on 16 vCPUs (AMD EPYC, Intel Xeon).", "r²SCAN+rVV10 start of a relaxation, with the learned potential PET-MAD choosing the steps, 15 runs (316 to 368 atoms): 109 to 935 s each on 32 vCPUs (AMD EPYC, Intel Xeon).", "r²SCAN+rVV10 single point, with a search for lower electronic states, 7 runs (108 to 368 atoms): 801 to 3,884 s each on 32 vCPUs (AMD EPYC, Intel Xeon).", "r²SCAN+rVV10 relaxation of a molecule in the DFT code, with the learned potential PET-MAD choosing the steps, 2 runs (2 to 27 atoms): 13 to 75 s each on 8 vCPUs (AMD EPYC, Intel Xeon).", "r²SCAN+rVV10 single point of a molecule in the DFT code, with a search for lower electronic states, 2 runs (2 to 27 atoms): 14 to 110 s each on 8 vCPUs (AMD EPYC, Intel Xeon).", "search for a layer's weakest molecule with the learned potential PET-MAD and D3(BJ) (342 atoms): 154 s on 16 vCPUs (AMD EPYC).", "r²SCAN+rVV10 relaxation, with the learned potential PET-MAD choosing the steps (316 atoms): 878 s on 32 vCPUs (Intel Xeon).", "rev-vdW-DF2 single point, with a search for lower electronic states, 8 runs (108 to 290 atoms): 968 to 2,857 s each on 16 vCPUs (AMD EPYC, Intel Xeon).", "optB88-vdW single point, with a search for lower electronic states, 8 runs (108 to 290 atoms): 447 to 3,021 s each on 16 vCPUs (AMD EPYC, Intel Xeon).", "RPBE single point, with a search for lower electronic states, 8 runs (108 to 290 atoms): 427 to 3,051 s each on 16 vCPUs (AMD EPYC, Intel Xeon).", "rev-vdW-DF2 single point, with a search for lower electronic states, 4 runs (316 to 368 atoms): 585 to 2,193 s each on 32 vCPUs (AMD EPYC, Intel Xeon).", "optB88-vdW single point, with a search for lower electronic states, 4 runs (316 to 368 atoms): 583 to 986 s each on 32 vCPUs (AMD EPYC, Intel Xeon).", "RPBE single point, with a search for lower electronic states, 4 runs (316 to 368 atoms): 673 to 1,515 s each on 32 vCPUs (Intel Xeon).", "rev-vdW-DF2 single point of a molecule in the DFT code, with a search for lower electronic states, 2 runs (2 to 27 atoms): 14 to 62 s each on 8 vCPUs (AMD EPYC).", "optB88-vdW single point of a molecule in the DFT code, with a search for lower electronic states, 2 runs (2 to 27 atoms): 14 to 50 s each on 8 vCPUs (AMD EPYC).", "RPBE single point of a molecule in the DFT code, with a search for lower electronic states, 2 runs (2 to 27 atoms): 7 to 39 s each on 8 vCPUs (AMD EPYC)."]}